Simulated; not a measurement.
{"formula": "LiMg2NpO6", "space_group": "R3", "property": "refractive index and optical absorption", "method": {"name": "r²SCAN by independent particles, moved to HSE06's gap, without excitons, local fields, phonons or spin–orbit coupling", "program": "dft", "known_error": "In our tests on 54 crystals with direct gaps over 1.2 eV, it missed the refractive index measured below the gap by 3% on average, while Abbe numbers were about a quarter too high, and absorption near the edge was often only half the measured."}, "notes": ["The onsets share the error of HSE06's gap. In our three tests on gaps that end in an empty f level, HSE06 without spin–orbit coupling lay 0 to 1.1 eV above the measured optical gap.", "Coordinates of k are in the reciprocal axes of the conventional cell.", "The remaining notes are on the crystal's structure and ground state.", "Where empty 5f levels set the gap, that in r²SCAN can be far narrower than a hybrid functional's, and we haven't tested it against measurement.", "With spin–orbit coupling a gap in r²SCAN is usually too narrow, so it needn't be nearer the real one than the gap without."], "caution": "Some of these results are doubtful; see the notes after them.", "structure": {"cell": {"a": 5.273, "c": 14.257}, "sites": [["Li", "3a", 0, 0, 0], ["Mg", "3a", 0, 0, 0.2096], ["Mg", "3a", 0, 0, 0.7232], ["Np", "3a", 0, 0, 0.519], ["O", "9b", 0.0112, 0.3546, 0.7832], ["O", "9b", 0.0453, 0.6781, 0.2753]], "relaxed_in": "r²SCAN", "starting_structure": "a calculated one from the Alexandria database"}, "values": {"refractive_index_at_long_wavelengths": 2.05, "electronic_permittivity": 4.22, "refractive_index_at_589_nm": 2.13, "refractive_index_at_589_nm_by_polarisation": {"across c": 2.14, "along c": 2.11}, "birefringence_at_long_wavelengths": 0.028, "birefringence_at_589_nm": 0.035, "abbe_number": 17, "onset_of_direct_absorption_at_1_per_μm_eV": 3.06, "onset_above_band_gap_eV": 0.0, "onset_of_direct_absorption_at_10_per_μm_eV": 4.15, "direct_absorption_at_589_nm_per_μm": 0, "efficiency_of_an_ideal_solar_cell_0.5_μm_thick_by_direct_absorption_percent": 3.7}, "ground_state": {"method": "r²SCAN", "program": "dft", "energy_above_hull_meV_per_atom": 90, "magnetic_order": "none"}, "notes_on_the_results": {"notes": ["Every transition is moved up by 1.73 eV, which makes the least direct gap 3.06 eV, as in HSE06. That is also its band gap, to within 0.02 eV.", "The transition across r²SCAN's least direct gap, at the zone-boundary point k = (0.5, 0, 0.5), is forbidden or nearly so: its Kane energy 2|p|²/m is under 0.01 eV. No transition at that point up to 3.0 eV higher has a mean Kane energy of 1 eV.", "The polarisations' onsets lie close together: their spread, from where one reaches 1 per μm to where all do, is 0.01 eV.", "Up to 10 eV, the mean ε₂, smoothed by 0.1 eV, has 5 peaks, of which the lowest in energy and the most prominent are 0.49 at 3.3 eV, 6.5 at 4.9 eV, 3.7 at 6.6 eV and 8.4 at 7.3 eV.", "Sunlight (AM1.5G) offers 1.6 mA/cm² above the band gap of 3.05 eV, of which a film 500 nm thick on a mirror, with no reflection at its front, absorbs 1.4. With only the radiative loss of a perfect absorber with that gap, a film's efficiency would be 3.7%. That is as uncertain as the absorption near the edge.", "The shift exceeds the gap that it corrects, so the strength of the absorption near the edge is uncertain. With an empty 5f shell, the real absorption can begin far under HSE06's gap. UO₃'s begins about 1 eV under it (Wei et al., Chem. Sci. 16, 6744, 2025), and uranyl salts absorb from 2.5 eV (Skrodzki et al., Sci. Rep. 8, 11629, 2018), though our HSE06 gives UO₂F₂ a gap of 5.0 eV. If p, d or f levels of Np form a band edge, spin–orbit coupling mixes them, which can brighten a weak or forbidden transition, though not one that parity forbids. r²SCAN misplaces the f levels of Np, so the transitions from or to them are unreliable.", "Spin–orbit coupling, which is left out, narrows the least direct gap by 0.29 eV, and may move the onsets by as much. A solar cell's efficiency could be far from this one."]}, "run_times": {"this_property": ["HSE06 single point with band energies (10 atoms, 5×5×5 k-mesh, bands at 5 k-points): 49 s on 16 vCPUs (Intel Xeon).", "r²SCAN single point with independent-particle optics, 2 runs (10 atoms, 162 k-points): 23 s (1 k-point for the optics, 26 empty bands) and 16 min (39 empty bands, k·p interpolation between the k-points) on 4 vCPUs (Intel Xeon).", "Together these used 78 vCPU-minutes."]}}